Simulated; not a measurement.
{"formula": "Ca3Ni6RuB2", "space_group": "R-3m", "property": "Bader charges", "method": {"name": "r²SCAN, with Bader's analysis of the density", "program": "our DFT code", "known_error": "In our tests on over 100 crystals, our DFT code's and VASP's mean charges of an element differed by 0.01 e in the median, and by about 0.3 e at most, in perchlorates, where our DFT code's match a calculation with all the electrons."}, "notes": ["Sites are numbered by element in the order of the structure's list, and are given only where an element's atoms differ by 0.05 e or more.", "A Bader charge is not an oxidation state: in a salt it's usually smaller, and in an alloy it also counts how the atoms share the space.", "Our own script averages the atoms' charges, and gives any maximum of the density on a bond between two like atoms of a non-metal or metalloid to those atoms.", "Electrons between the atoms, as in an electride, count as an atom's unless the density has a maximum there."], "structure": {"cell": {"a": 5.102, "c": 21.534}, "sites": [["Ca", "3a", 0, 0, 0], ["Ca", "6c", 0, 0, 0.146], ["Ni", "18h", 0.1617, 0.8383, 0.3969], ["Ru", "3b", 0, 0, 0.5], ["B", "6c", 0, 0, 0.3308]], "relaxed_in": "r²SCAN", "starting_structure": "a calculated one, made by putting other elements into a structure from the Materials Project or the Crystallography Open Database and relaxing it with the learned potential PET-OMat"}, "values": {"mean_charges_e": {"Ca": 1.28, "Ni": -0.37, "Ru": -0.98, "B": -0.31}, "charges_of_unlike_sites_e": {"Ca1": 1.33, "Ca2": 1.25}, "mean_basin_volumes_Å3": {"Ca": 12.5, "Ni": 14.3, "Ru": 22.2, "B": 8.1}}, "ground_state": {"method": "r²SCAN", "program": "our DFT code", "energy_above_hull_meV_per_atom": 42, "magnetic_order": "none"}, "run_times": {"this_property": ["Our DFT code, r²SCAN single point with Bader charges (12 atoms, 675 k-points): 74 s on 4 vCPUs (Intel Xeon)."]}}